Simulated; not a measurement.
{"formula": "Cu2ZnSnS4", "space_group": "I-4", "property": "core-level binding energy in X-ray photoemission", "of": {"line": "Cu 2p3/2"}, "method": {"name": "HSE06 without the valence electrons' spin–orbit coupling, with a core electron taken out of one atom in a supercell of 64 atoms, and the valence electrons relaxed (ΔSCF)", "program": "dft", "known_error": "In our tests without moments, this calculation in HSE06 put 15 measured lines of elements past Ti too low by 0.4 to 2.8 eV, so only differences between one element's crystals should be set against measurements."}, "notes": ["The hole leaves the supercell charged. The DFT code adds 0.21 eV for its periodic images, with the electrons' permittivity of 9.2 to 9.3 that it gives in r²SCAN.", "Counted from the valence band's top, an energy tells as much of that top as of the atom's charge, and a spectrum that is counted from the Fermi level would lie higher.", "The sites of Cu are numbered as the structure lists them, and a value without a site is the mean over its atoms.", "The energies are the calculation's own, with no measured line to set their scale. In the supercell, the DFT code's search for a lower state of the electrons was off. Satellites, vibrations and surfaces are left out.", "The remaining notes are on the crystal's structure and ground state.", "r²SCAN puts Cu's and Ag's filled d levels too high, so such a compound's gap is typically 0.6 to 1.1 eV too narrow, and can close."], "values": {"binding_energy_from_the_valence_band_top_eV": 929.45, "binding_energy_from_the_valence_band_top_by_site_eV": {"Cu1": 929.45, "Cu2": 929.44}, "counted_from": "the valence band's top"}, "structure": {"cell": {"a": 5.414, "c": 10.823}, "sites": [["Cu", "2a", 0, 0, 0], ["Cu", "2c", 0, 0.5, 0.25], ["Zn", "2b", 0, 0, 0.5], ["Sn", "2d", 0, 0.5, 0.75], ["S", "8g", 0.2422, 0.2642, 0.3791]], "relaxed_in": "r²SCAN", "starting_structure": "a measured one from the Crystallography Open Database"}, "ground_state": {"method": "r²SCAN", "program": "dft", "energy_above_hull_meV_per_atom": 2, "magnetic_order": "none"}, "notes_on_the_results": {"notes": ["The same calculation in plain r²SCAN gives a mean of 935.44 eV. Part of that difference is the core's own, and alike in all of the element's crystals."]}, "run_times": {"this_property": ["HSE06 single point (8 atoms, 72 k-points): 15 s on 16 vCPUs (AMD EPYC).", "r²SCAN DFPT permittivity and Born charges with their ground state (8 atoms, 200 k-points, further k-points of its own for the field's response): 37 s on 16 vCPUs (AMD EPYC).", "pydefect, image-charge correction: 2 s on 4 vCPUs (AMD EPYC).", "HSE06 ΔSCF core-level binding energy from a ground state and a spin-polarised core-hole run, 2 runs (64 atoms, 9 k-points): 26 to 29 min each on 32 vCPUs (AMD EPYC).", "r²SCAN single point (8 atoms, 72 k-points): 5 s on 4 vCPUs (AMD EPYC).", "r²SCAN ΔSCF core-level binding energy from a ground state and a spin-polarised core-hole run, 2 runs (64 atoms, 9 k-points): 82 s to 1.7 min each on 16 vCPUs (AMD EPYC).", "Together these used 31 vCPU-hours."]}}